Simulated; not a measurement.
{"formula": "CsTl2NbF8", "space_group": "P2/m", "property": "refractive index and optical absorption", "method": {"name": "r²SCAN by independent particles, moved to HSE06's gap, without excitons, local fields, phonons or spin–orbit coupling", "program": "dft", "known_error": "In our tests on 54 crystals with direct gaps over 1.2 eV, it missed the refractive index measured below the gap by 3% on average, while Abbe numbers were about a quarter too high, and absorption near the edge was often only half the measured."}, "notes": ["If p, d or f levels of Tl form a band edge, spin–orbit coupling mixes them, which can brighten a weak or forbidden transition, though not one that parity forbids, and can shrink the spread between polarisations.", "The onsets share the error of HSE06's gap. We have no test on such crystals, and in our tests on other compounds of early transition metals HSE06 was usually wider than the measured gap, mostly an edge of absorption, by 0.4 to 1.0 eV.", "In our tests on five halides of Tl or Pb, HSE06's gap with the coupling was 0.4 to 1.0 eV narrower than the measured one.", "Coordinates of k are in the reciprocal axes of the conventional cell.", "The remaining notes are on the crystal's structure and ground state.", "The gap of a halide in r²SCAN is typically 25 to 35% too narrow, by our tests."], "structure": {"cell": {"a": 4.873, "b": 8.423, "c": 6.614, "beta": 94.45}, "sites": [["Cs", "1a", 0, 0, 0], ["Tl", "2l", 0.5, 0.2313, 0.5], ["Nb", "1b", 0, 0.5, 0], ["F", "2m", 0.4858, 0, 0.7201], ["F", "2n", 0.3398, 0.5, 0.1598], ["F", "4o", 0.1221, 0.3367, 0.8268]], "relaxed_in": "r²SCAN", "starting_structure": "a calculated one from the Alexandria database"}, "values": {"refractive_index_at_long_wavelengths": 1.61, "electronic_permittivity": 2.6, "refractive_index_at_589_nm": 1.64, "refractive_index_at_589_nm_by_polarisation": {"at 33° from a": 1.61, "at 37° from c": 1.65, "along b": 1.66}, "birefringence_at_long_wavelengths": 0.043, "birefringence_at_589_nm": 0.046, "abbe_number": 29, "onset_of_direct_absorption_at_1_per_μm_eV": 3.83, "onset_above_band_gap_eV": 0.07, "onset_of_direct_absorption_at_10_per_μm_eV": 5.36, "direct_absorption_at_589_nm_per_μm": 0, "efficiency_of_an_ideal_solar_cell_0.5_μm_thick_by_direct_absorption_percent": 0.2}, "ground_state": {"method": "r²SCAN", "program": "dft", "energy_above_hull_meV_per_atom": 80, "magnetic_order": "none"}, "notes_on_the_results": {"notes": ["Every transition is moved up by 0.77 eV, which makes the least direct gap 3.81 eV, as in HSE06. The band gap in HSE06 is 3.76 eV, and without phonons nothing is absorbed between the two.", "The transition across r²SCAN's least direct gap, at the zone-boundary point k = (0.5, 0, −0.5), is weak: its Kane energy 2|p|²/m is 0.10 eV, as a mean over polarisations. The first transition at that point whose mean Kane energy is 1 eV or more lies 3.02 eV higher.", "Some polarisation reaches 1 per μm at 3.81 eV, and at 3.92 eV all of them do, a spread of 0.11 eV. The first polarisation lies along b and the last at 30° from a, 90° apart.", "Up to 11 eV, the mean ε₂, smoothed by 0.1 eV, has peaks of 0.50 at 4.1 eV, 0.33 at 4.7 eV, 5.0 at 7.7 eV and 1.6 at 10.0 eV."]}, "run_times": {"this_property": ["HSE06 single point with band energies (12 atoms, 45 k-points, bands at 10 k-points): 16 s on 16 vCPUs (Intel Xeon).", "r²SCAN single point with independent-particle optics (12 atoms, 72 k-points, 36-point k-mesh for the optics, 108 bands, k·p interpolation between the k-points): 70 s on 4 vCPUs (Intel Xeon).", "r²SCAN single point with independent-particle optics (12 atoms, 72 k-points, 1 k-point for the optics, 29 empty bands): 26 s on 4 vCPUs (Intel Xeon).", "Together these used 11 vCPU-minutes."]}}